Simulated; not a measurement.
{"property": "formation energy and charge levels of a defect in a 2D semiconductor or insulator", "host": "monolayer HfS₂ (1T)", "formula": "HfS2", "defect": "Ag on a site of S", "symbol": "Ag_S", "series": ["Atoms on a site of S, in monolayer HfS₂, with what is put in changing", "Monolayers with Ag on the site of an anion, with the host changing"], "method": "Plane-wave PAW DFT in our DFT code, on a free-standing monolayer that repeats only in its plane, with no symmetry and no vibrations. r²SCAN+rVV10 made 50 rough relaxations in a cell of 36 sites at one k-point, from different sites, remade bonds, random moves and net spins, and from the lowest neutral shapes among 120 relaxations in a learned potential. The search had no starts from the learned potential PET-MAD. In 3,051 other cases its starts gave a neutral form over 0.1 eV (4% of a typical gap) below the other first starts' in 1.0%, and such a form of another defect in 2.4%. That test covered only neutral states. r²SCAN+rVV10 relaxed the lowest few at each charge in the main cell of 108 sites at Γ, and HSE06, which has no dispersion here, relaxed the lowest few of those, and each charge's shape at the next. r²SCAN+rVV10 also tried HSE06's lowest. rev-vdW-DF2 relaxed only r²SCAN+rVV10's lowest, or failing that HSE06's. Each of these three functionals has its own lattice, which is held. Forces were brought under 0.025 eV/Å. The charges from −2 to +2 were tried. The screened hybrid is a single point on HSE06's structure. It is r²SCAN with a share of exact exchange that follows the sheet's calculated screening, from 10% at short range to 100% at long range. Spin–orbit coupling is only in the values that name it, which are single points with any moment along the normal. Each listed charge's lowest state in the main cell was tested by our DFT code's search for lower electronic states. A charged cell is corrected to a lone defect by our own form of the dielectric-slab correction (after Komsa and others, Phys. Rev. X 4, 031044), with r²SCAN+rVV10's static polarisabilities and the far atoms' potentials. The large cell has 192 sites.", "lab_check_and_known_error": "This kind missed its lab check for levels, sites and ionisation energies, and passed it for the type of doping. The levels were measured by tunnelling in Mo and W dichalcogenides on substrates, while these sheets are free, and are themselves uncertain by 0.1 to 0.35 eV. With spin–orbit shifts added, HSE06's one-electron levels missed 21 measured depths by 0.30 eV on average (14% of the gap, against a mark of 10%), mostly by being shallower, and ordered 87% of clearly different pairs rightly. Its charge transition levels missed 12 by 0.29 eV (15%), the screened hybrid's by 0.27 (14%), and both ordered only 55% rightly. HSE06 had the measured type of doping in 24 of 26 cases, and the site, shape or spin in 10 of 14, some of them measured on thicker crystals, and two hosts' ionisation energies missed by 3% on average. Before doubtful measurements were set aside those were 25 of 29, 10 of 15 and, for three hosts, 6%. No formation energy was checked against a measurement. In r²SCAN+rVV10, and mostly in Mo and W dichalcogenides, a cell about twice as large moved formation energies and levels by 0.02 eV on average (under 1% of the mean energy or gap), though a shallow carrier's can move by 0.2. In that functional VASP repeated 49 formation energies to 0.02 eV on average (0.7% of their mean size), and 99 levels to under 0.01 eV (0.3% of the gap). In 59 cases from across this kind, a search with three times the starts found an HSE06 state that was over 0.1 eV lower (4% of a typical gap) at 10 of 195 charges, by up to 0.85 eV, though at none in a Mo or W dichalcogenide.", "definitions": "A defect counts as named while its guests stay near their sites and no other atom leaves its own by most of a bond. Other defects of the same atoms, such as swaps, weren't searched in full. Charge transition levels are thermodynamic, between the lowest shapes and spins found at each charge, and include the weakly screened energy of charging a sheet in vacuum. Of the band gaps, only the screened hybrid's and G₀W₀'s have that energy too, so a level just beyond another method's edge (a negative depth) can be inside a free sheet's gap. The screened hybrid's depths can be a few tenths of an eV too large, as its gap is mostly wider than G₀W₀'s and lacks spin–orbit coupling. A substrate or a dielectric would narrow the gap, and make donors and acceptors shallower. A carrier spreads over the cell if its mean weight on the outer half of the atoms is over 60% of that on all. A charge that is only such a carrier isn't counted, and a method that doesn't hold a charge has no value for its levels. A defect that is positive at mid-gap acts as a donor, and one that is negative as an acceptor, while a neutral one may still be a deep trap. There two charges are given where a level lies within 0.1 eV, and a neutral defect's spread carrier counts as given up. The screening length is 2π times the in-plane polarisability. One-electron levels are Kohn–Sham eigenvalues above that method's valence band, aligned by the far atoms with no charge correction. They're among the ten bands on either side of the last filled one, less those that spread over the cell. Without spin or spin–orbit coupling each holds two electrons. HSE06's solid reservoirs have r²SCAN+rVV10's cells, which are scaled to its own minimum unless they hold layers, chains or molecules. In a limit that is rich in one of the host's elements, the monolayer sets the other's, and no further compound is considered. A method in which the monolayer is unstable against its elements has no such limits. Heights count from the bent sheet, and nearest atoms are in Å from the defect's middle, with z along the normal. Moments are Hirshfeld's. A small v is a vacancy.", "notes": ["Ag_S(+2) ended with another shape in rev-vdW-DF2 than it started with.", "At the charge -1, r²SCAN+rVV10 didn't hold a further electron at the defect.", "At the charge -2, r²SCAN+rVV10 didn't hold a further electron at the defect.", "The charge +3 wasn't tried, and may be stable too."], "host_values": {"lattice_constants_Å": {"HSE06": [3.649], "r²SCAN+rVV10": [3.633], "rev-vdW-DF2": [3.629]}, "bonds_in_HSE06_Å": {"Hf–S": [2.55]}, "band_gap_eV": {"HSE06": 2.18, "screened hybrid": 3.05, "r²SCAN+rVV10": 1.63, "rev-vdW-DF2": 1.22, "r²SCAN+rVV10 with spin–orbit coupling": 1.56, "G₀W₀ from r²SCAN, on HSE06's structure": 3.04}, "valence_band_from_the_vacuum_eV": {"HSE06": -7.06, "screened hybrid": -7.5, "r²SCAN+rVV10": -6.71, "rev-vdW-DF2": -6.52, "r²SCAN+rVV10 with spin–orbit coupling": -6.64}, "static_screening_length_in_r²SCAN+rVV10_Å": 101.8, "carriers_trapped_by_the_perfect_sheet": {"about": "In the same cells and methods, the sheet with no defect was searched for a pair of holes or of electrons that traps itself, from joined atoms and broken bonds, and in HSE06 for a single carrier, from a few distortions. A positive depth means that they are lower trapped than in the band, and a negative one that the state is metastable. No barrier to trapping was calculated, and none of this was checked against a measurement.", "states": [{"carriers": "two holes", "structure_in_HSE06": "Of the host's atoms, these have drawn together: S–S from 3.65 to 2.09 Å. Of the host's atoms, these have drawn apart: Hf–S from 2.55 to 3.66 Å (×2). The sheet bends by 0.2 Å across the cell.", "transition": "(+2/0)", "above_the_valence_band_eV": {"HSE06": -0.27, "screened hybrid": 0.06, "r²SCAN+rVV10": -0.7}}]}, "formation_energy_eV_per_formula_unit": {"HSE06": -5.32, "r²SCAN+rVV10": -5.21, "rev-vdW-DF2": -4.72}}, "formation_energy_when_neutral_eV": {"caution": "Some of these results are doubtful; see the notes after them.", "from fcc Ag and α-S": {"HSE06": 3.8, "r²SCAN+rVV10": 3.9, "rev-vdW-DF2": 3.28, "r²SCAN+rVV10 in the large cell": 3.98}, "on the two limits": "They are lower bounds, since a guest's own compounds with the host's elements may form first, which can raise them by several eV.", "Hf-rich, with Ag from fcc Ag": {"HSE06": 1.14, "r²SCAN+rVV10": 1.3, "rev-vdW-DF2": 0.92}, "S-rich, with Ag from fcc Ag": {"HSE06": 3.8, "r²SCAN+rVV10": 3.9, "rev-vdW-DF2": 3.28}, "notes_on_the_results": {"caution": ["A carrier spreads over the cell, so this value depends on the cell's size. In r²SCAN+rVV10 it moves by +0.16 eV from Γ to the zone's boundary."]}}, "charge_with_the_Fermi_level_at_mid_gap": {"HSE06": "+1", "screened hybrid": "+1", "r²SCAN+rVV10": "+1", "rev-vdW-DF2": "+1"}, "charges_stable_within_the_gap": {"HSE06": [2, 1, 0], "screened hybrid": [2, 1, 0]}, "charge_transition_levels": [{"transition": "(+2/+1)", "from_the_vacuum_eV": {"HSE06": -6.89, "screened hybrid": -6.98, "r²SCAN+rVV10": -6.98, "rev-vdW-DF2": -7.03, "r²SCAN+rVV10 with spin–orbit coupling": -6.98, "r²SCAN+rVV10 in the large cell": -6.98}, "above_the_valence_band_eV": {"HSE06": 0.17, "screened hybrid": 0.52, "r²SCAN+rVV10": -0.27, "rev-vdW-DF2": -0.51, "r²SCAN+rVV10 with spin–orbit coupling": -0.34, "r²SCAN+rVV10 in the large cell": -0.27}, "below_the_conduction_band_eV": {"HSE06": 2.02, "screened hybrid": 2.54, "r²SCAN+rVV10": 1.9, "rev-vdW-DF2": 1.73, "r²SCAN+rVV10 with spin–orbit coupling": 1.91, "r²SCAN+rVV10 in the large cell": 1.9}}, {"transition": "(+1/0)", "caution": "Some of these results are doubtful; see the notes after them.", "from_the_vacuum_eV": {"HSE06": -5.12, "screened hybrid": -5.1, "r²SCAN+rVV10": -5.29, "rev-vdW-DF2": -5.5, "r²SCAN+rVV10 with spin–orbit coupling": -5.28, "r²SCAN+rVV10 in the large cell": -5.28}, "above_the_valence_band_eV": {"HSE06": 1.93, "screened hybrid": 2.4, "r²SCAN+rVV10": 1.42, "rev-vdW-DF2": 1.02, "r²SCAN+rVV10 with spin–orbit coupling": 1.36, "r²SCAN+rVV10 in the large cell": 1.43}, "below_the_conduction_band_eV": {"HSE06": 0.25, "screened hybrid": 0.66, "r²SCAN+rVV10": 0.21, "rev-vdW-DF2": 0.2, "r²SCAN+rVV10 with spin–orbit coupling": 0.21, "r²SCAN+rVV10 in the large cell": 0.19}, "notes_on_the_results": {"caution": ["A carrier spreads over the cell, so this is a shallow, band-like level whose depth is mostly set by the cell's size, above all in the screened hybrid. In r²SCAN+rVV10 it moves by +0.06 eV from Γ to the zone's boundary."]}}], "agreement_of_the_methods": "HSE06, r²SCAN+rVV10 and rev-vdW-DF2 agree on the sign of the formation energy from the elements, and span 0.62 eV, or 16% of the largest. HSE06, screened hybrid, r²SCAN+rVV10 and rev-vdW-DF2 agree on its charge at mid-gap. From the vacuum, the 4 functionals' (+2/+1) levels span 0.14 eV, or 6% of HSE06's gap. From the vacuum, the 4 functionals' (+1/0) levels span 0.40 eV, or 18% of HSE06's gap.", "states": [{"charge": 2, "method": "HSE06", "net_spin_μB": 1, "structure": "One Ag lies 0.61 Å outwards and 0.94 Å sideways from a site of S, with 2 S at 2.80 Å and 2 Hf at 3.07 Å. From it, that site's other neighbours are 1 Hf at 3.92 Å. The sheet bends by 0.3 Å across the cell.", "largest_moments_μB": ["Ag 0.33", "Hf 0.10", "Hf 0.10", "Hf 0.09"], "Bader_charges_e": ["Ag +0.15"], "one_electron_levels_in_the_gap_eV": {"HSE06": ["0.57: up, filled, 41% on S, 34% on Ag, 25% on Hf", "1.59: down, empty, 35% on Hf, 33% on Ag, 33% on S"], "r²SCAN+rVV10 with spin–orbit coupling": ["0.17: filled", "0.80: empty"]}, "charge_correction_eV": 1.99, "nearest_atoms": ["Ag 0.00 0.00 1.79", "S -0.93 -2.57 1.18", "S -2.69 0.49 1.18", "Hf 2.82 1.63 -0.38", "Hf -1.19 1.63 -0.52", "Hf 0.82 -1.84 -0.52", "S -0.99 3.49 1.18", "S 2.52 -2.60 1.18", "S 4.34 0.49 1.24", "S 2.59 3.52 1.24", "S -1.01 -0.58 -1.72", "S 2.64 -0.55 -1.65", "S 0.84 2.56 -1.65", "Hf -2.87 -1.66 -0.27"]}, {"charge": 1, "method": "HSE06", "net_spin_μB": 0, "structure": "One Ag lies 0.39 Å outwards from a site of S, with 3 Hf at 2.97 Å. The sheet bends by 0.2 Å across the cell.", "Bader_charges_e": ["Ag -0.34"], "one_electron_levels_in_the_gap_eV": {"HSE06": ["0.32: filled, 43% on S, 34% on Ag, 23% on Hf"], "r²SCAN+rVV10 with spin–orbit coupling": ["0.06 (×2): filled"]}, "charge_correction_eV": 0.51, "nearest_atoms": ["Ag 0.00 0.00 1.65", "Hf -1.92 1.11 -0.32", "Hf 0.00 -2.22 -0.32", "Hf 1.92 1.11 -0.33", "S -1.76 -3.09 1.28", "S -3.55 0.02 1.28", "S -1.79 3.07 1.28", "S 1.76 -3.08 1.28", "S 1.79 3.07 1.27", "S 3.55 0.02 1.27", "S -1.84 -1.06 -1.62", "S 1.83 -1.06 -1.62", "S -0.01 2.11 -1.62"]}, {"charge": 0, "method": "HSE06", "net_spin_μB": 1, "structure": "One Ag lies 0.39 Å outwards from a site of S, with 3 Hf at 2.97 Å. The sheet bends by 0.2 Å across the cell.", "Bader_charges_e": ["Ag -0.36"], "electrons_spread_over_the_cell": 1, "one_electron_levels_in_the_gap_eV": {"HSE06": ["0.28: up, filled, 43% on S, 34% on Ag, 23% on Hf", "0.29: down, filled, 43% on S, 35% on Ag, 23% on Hf"], "r²SCAN+rVV10 with spin–orbit coupling": ["0.03 (×2): filled"]}, "nearest_atoms": ["Ag 0.00 0.00 1.66", "Hf -1.92 1.11 -0.30", "Hf 1.92 1.11 -0.30", "Hf 0.00 -2.21 -0.30", "S -1.80 3.08 1.30", "S 1.79 3.08 1.29", "S -3.56 0.02 1.29", "S 1.76 -3.09 1.29", "S 3.56 0.02 1.29", "S -1.77 -3.09 1.29", "S 0.00 2.12 -1.60", "S -1.84 -1.05 -1.60", "S 1.83 -1.05 -1.60"]}], "run_times": ["r²SCAN+rVV10 single point in our DFT code (36 atoms): 14 s on 4 vCPUs (AMD EPYC).", "r²SCAN+rVV10 rough relaxations of the search, up to eight in turn, in our DFT code, 12 runs (36 atoms): 71 to 1,213 s each on 4 vCPUs (AMD EPYC 9755).", "relaxations with a learned potential, and not DFT (36 atoms): 2 s on one shared H100.", "r²SCAN+rVV10 single point in our DFT code, 5 runs (108 atoms): 43 to 178 s each on 16 vCPUs (AMD EPYC, AMD EPYC 9755).", "r²SCAN+rVV10 relaxation in our DFT code, 7 runs (108 atoms): 103 to 493 s each on 16 vCPUs (AMD EPYC 9755, Intel Xeon Platinum 8259CL).", "HSE06 single point in our DFT code (108 atoms): 17 s on one H200.", "HSE06 relaxation in our DFT code, 5 runs (108 atoms): 16 to 34 s each on one H100.", "HSE06 search for a lower electronic state in our DFT code, 3 runs (108 atoms): 34 to 47 s each on one H100.", "r²SCAN+rVV10 search for a lower electronic state in our DFT code, 3 runs (108 atoms): 439 to 464 s each on 16 vCPUs (AMD EPYC 9755, Intel Xeon 6975P-C).", "screened hybrid single point in our DFT code (108 atoms): 38 s on one H200.", "screened hybrid single point with a search for a lower electronic state in our DFT code, 3 runs (108 atoms): 45 to 129 s each on one H100.", "rev-vdW-DF2 single point in our DFT code (108 atoms): 30 s on 16 vCPUs (AMD EPYC).", "rev-vdW-DF2 relaxation with a search for a lower electronic state in our DFT code, 3 runs (108 atoms): 117 to 682 s each on 16 vCPUs (AMD EPYC 9755, Intel Xeon Platinum 8488C).", "r²SCAN+rVV10 spin–orbit single point in our DFT code (108 atoms): 22 s on one H100.", "r²SCAN+rVV10 spin–orbit single point with a search for a lower electronic state in our DFT code, 3 runs (108 atoms): 22 to 42 s each on one H100.", "r²SCAN+rVV10 single point in our DFT code (192 atoms): 13 s on one H200.", "r²SCAN+rVV10 relaxation in our DFT code, 3 runs (192 atoms): 16 to 24 s each on one H100."]}